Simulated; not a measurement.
{"formula": "CuInSn", "space_group": "F-43m", "property": "relaxed structure and formation energy", "method": {"name": "r²SCAN", "program": "dft", "known_error": "On alloys and other crystals with few anions or none in our tests, it missed measured formation enthalpies by 0.05 eV per atom and volumes by 1.5% on average. Its competing phases and elements may have used any of our builds. Put on one zero, their energies agreed within 0.13 meV per atom in nine of ten, but about one magnetic run in fifty ended in another state."}, "notes": ["A learned potential took the relaxation's first steps, and DFT finished it. No distortion of lower symmetry was looked for, except any that an order of spins or orbitals brings, so the crystal may be unstable against one.", "The values with spin–orbit coupling rest on a further run, with no atom moved. All the others leave it out.", "The hull is built from a list of measured and predicted phases of these elements, in the same method. Most of those were relaxed by a learned potential and then loosely by DFT, which in a few left the potential's cell as it was.", "In our tests the cohesive energies of 22 transition metals missed by 0.4 eV per atom on average, and a compound carries its elements' errors in proportion.", "The states at the Fermi level are averaged over about 0.1 eV.", "The formation energy is relative to fcc Cu, tetragonal In and grey Sn.", "Our list of phases has no other structure of this formula, so none was compared.", "r²SCAN puts grey tin, the reference for Sn, about 0.1 eV per atom too far below white tin, the metal (against the real difference in Mehl et al., arXiv:2010.07168). So a metal's formation energy can be about 0.1 eV too high for each Sn atom, as our fit to measured intermetallics also finds, with a wide scatter. That changes its energy above the hull only where elemental Sn is a competing phase."], "structure": {"cell": {"a": 6.35}, "sites": [["Cu", "4a", 0, 0, 0], ["In", "4c", 0.25, 0.25, 0.25], ["Sn", "4d", 0.75, 0.75, 0.75]], "relaxed_in": "r²SCAN", "before_relaxation": {"source": "a calculated one from the Alexandria database", "space_group": "F-43m", "cell": {"a": 6.444}, "sites": [["Cu", "4a", 0, 0, 0], ["In", "4c", 0.25, 0.25, 0.25], ["Sn", "4d", 0.75, 0.75, 0.75]]}}, "values": {"formation_energy_eV_per_atom": -0.015, "energy_above_hull_meV_per_atom": 26, "cohesive_energy_eV_per_atom": 3.2, "band_gap_eV": 0.0, "states_at_fermi_level_per_eV_per_atom": 0.34, "unenhanced_sommerfeld_coefficient_mJ_per_K2_per_mol_of_atoms": 0.8, "density_g_per_cm3": 7.71, "volume_Å3_per_atom": 21.33, "magnetic_order": "none", "formation_energy_with_spin_orbit_eV_per_atom": -0.015, "band_gap_with_spin_orbit_eV": 0.0, "states_at_fermi_level_with_spin_orbit_per_eV_per_atom": 0.34, "dimensions_of_bonding": 3, "is_polar": false, "nearest_neighbours_Å": {"Cu–In": 2.75, "Cu–Sn": 2.75}, "neighbours": {"Cu": "4 In at 2.75 Å and 4 Sn at 2.75 Å", "In": "4 Cu at 2.75 Å and 6 Sn at 3.17 Å", "Sn": "4 Cu at 2.75 Å and 6 In at 3.17 Å"}, "lowest_mixture_of_other_formulas": [{"formula": "CuIn", "space_group": "P6/mmm", "share_of_atoms": 0.667, "formation_energy_eV_per_atom": -0.061, "structure_is_from": "Alexandria"}, {"formula": "Sn", "share_of_atoms": 0.333}], "energy_above_that_mixture_meV_per_atom": 26}, "notes_on_the_results": {"notes": ["The relaxed crystal is itself among the listed phases, one from Alexandria.", "No lower state came from starting with parallel spins."]}, "run_times": {"relaxation_and_ground_state": ["The learned potential PET-MAD, first guess at the structure, which DFT may not use (3 atoms): 16 s on 4 vCPUs (AMD EPYC).", "r²SCAN single point, 4 runs (3 atoms): from 5 s (5×5×5 k-mesh, spin-polarised) to 7 s (8×8×8 k-mesh, spin-polarised, light settings) on 4 vCPUs (AMD EPYC), summing to 23 s.", "r²SCAN relaxation, 2 runs (3 atoms): 7 s (9×9×9 k-mesh, 4 steps) and 16 s (15×15×15 k-mesh, 5 steps) on 4 vCPUs (AMD EPYC).", "r²SCAN single point with band energies (3 atoms, 9×9×9 k-mesh, bands at 132 k-points): 10 s on 4 vCPUs (AMD EPYC).", "r²SCAN single point with density of states (3 atoms, 13×13×13 k-mesh): 11 s on 4 vCPUs (AMD EPYC).", "r²SCAN+SOC single point with density of states (3 atoms, 13×13×13 k-mesh): 12 s on 16 vCPUs (AMD EPYC).", "Together these used 8.7 vCPU-minutes."]}}